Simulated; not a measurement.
{"formula": "Mg2ZnN2", "space_group": "I4/mmm", "property": "Seebeck coefficient against doping and temperature", "of": {"carriers": "holes"}, "method": {"name": "Boltzmann equation at a constant relaxation time, on HSE06's bands with spin–orbit coupling, as our own script fitted them to its levels and r²SCAN's", "program": "The DFT code and BoltzTraP2 26.3.1", "known_error": "In our tests on 16 doped crystals with gaps under 1 eV in r²SCAN, it missed 66 measured coefficients by 20 μV/K in the median, and nine in ten by under 70."}, "notes": ["BoltzTraP2 interpolated the bands from 478 k-points that symmetry leaves distinct, and misses further points near the edges by about 1 meV.", "Each mass is that of one parabolic band with as many holes and the same conductivity or Seebeck coefficient.", "The values without an axis are for grains of all orientations side by side.", "While one sign of carrier conducts, the coefficient depends on how the relaxation time changes with energy, and not on its length. The second set of values has scattering in proportion to the density of states, which in doped crystals missed measurements by more, nearly always falling short, and sometimes had the wrong sign.", "Doping only moves the Fermi level in the static crystal's bands, which is crude at 10²¹ per cm³. Phonon drag and polarons are left out, and whether the crystal can be so doped or so heated isn't calculated."], "caution": "Some of these results are doubtful; see the notes after them.", "values": {"net_doping_per_cm3": [1e+18, 1e+19, 1e+20, 1e+21], "seebeck_coefficient_microvolt_per_K": {"300 K": [682, 484, 287, 108], "600 K": [760, 562, 364, 174], "900 K": [775, 605, 407, 212]}, "seebeck_coefficient_with_scattering_by_density_of_states_microvolt_per_K": {"300 K": [648, 450, 255, 82], "600 K": [729, 531, 334, 149], "900 K": [635, 580, 384, 195]}, "seebeck_coefficient_by_axis_microvolt_per_K": {"a": {"300 K": [683, 485, 288, 110], "600 K": [763, 565, 367, 177], "900 K": [783, 608, 411, 216]}, "c": {"300 K": [677, 479, 282, 101], "600 K": [749, 551, 353, 161], "900 K": [743, 590, 392, 197]}}, "conductivity_over_relaxation_time_1e18_per_ohm_m_s": {"300 K": [0.031, 0.31, 3.1, 30], "600 K": [0.03, 0.3, 3.0, 29], "900 K": [0.029, 0.29, 2.9, 28]}, "conductivity_over_relaxation_time_by_axis_1e18_per_ohm_m_s": {"a": {"300 K": [0.036, 0.36, 3.6, 35], "600 K": [0.035, 0.35, 3.5, 35], "900 K": [0.035, 0.35, 3.4, 34]}, "c": {"300 K": [0.02, 0.2, 2.0, 19], "600 K": [0.018, 0.18, 1.8, 17], "900 K": [0.017, 0.17, 1.7, 16]}}, "undoped_seebeck_coefficient_microvolt_per_K": {"900 K": -238}, "undoped_seebeck_coefficient_with_scattering_by_density_of_states_microvolt_per_K": {"900 K": -664}, "undoped_seebeck_coefficient_by_axis_microvolt_per_K": {"a": {"900 K": -165}, "c": {"900 K": -424}}, "undoped_conductivity_over_relaxation_time_1e18_per_ohm_m_s": {"900 K": 0.0075}, "undoped_conductivity_over_relaxation_time_by_axis_1e18_per_ohm_m_s": {"a": {"900 K": 0.008}, "c": {"900 K": 0.0063}}, "undoped_carriers_of_each_sign_per_cm3": {"900 K": 8.7e+16}, "fermi_level_below_the_valence_band_top_eV": {"300 K": [-0.14, -0.08, -0.02, 0.08], "600 K": [-0.34, -0.22, -0.09, 0.05], "900 K": [-0.55, -0.37, -0.19, 0.01]}, "conductivity_mass_in_electron_masses": {"300 K": [0.91, 0.91, 0.91, 0.94], "600 K": [0.95, 0.95, 0.95, 0.98], "900 K": [0.99, 0.99, 0.99, 1.0]}, "seebeck_mass_in_electron_masses": {"300 K": [4.3, 4.3, 4.2, 4.0], "600 K": [3.9, 3.9, 3.9, 3.8], "900 K": [3.7, 3.7, 3.7, 3.6]}, "highest_power_factor_over_relaxation_time_1e10_W_per_m_K2_s": {"300 K": 37, "600 K": 88, "900 K": 130}, "doping_at_that_power_factor_per_cm3": {"300 K": 5e+20, "600 K": 1e+21, "900 K": 1e+21}, "seebeck_coefficient_at_that_power_factor_microvolt_per_K": {"300 K": 150, "600 K": 174, "900 K": 212}, "gap_of_these_bands_eV": 1.33}, "structure": {"cell": {"a": 3.128, "c": 12.132}, "sites": [["Mg", "4e", 0, 0, 0.3277], ["Zn", "2a", 0, 0, 0], ["N", "4e", 0, 0, 0.1504]], "relaxed_in": "r²SCAN", "starting_structure": "a calculated one, made by putting other elements into a structure from the Materials Project or the Crystallography Open Database and relaxing it with the learned potential PET-OMat"}, "ground_state": {"method": "r²SCAN", "program": "dft", "energy_above_hull_meV_per_atom": 62, "magnetic_order": "none"}, "notes_on_the_results": {"notes": ["The bands are r²SCAN's, corrected by a fit to HSE06's own levels at 68 k-points. Near the edges the fit misses a point that is left out of it by about 1 meV, on average.", "The bands have a gap of 1.33 eV, against a gap of 0.74 eV in r²SCAN with spin–orbit coupling.", "Within 0.3 eV of their top, the valence bands have maxima at the zone-boundary point k = (0, 0, 1) (one valley) and at the zone-boundary point k = (0, 0, 1) (one valley, 0.02 eV lower). Here k is in the reciprocal axes of the conventional cell. Valleys with a barrier of under 15 meV between them count as one.", "The undoped crystal's own electrons and holes change the coefficient by 10 μV/K or more up to 10¹⁸ per cm³ at 900 K, and the second set's often at heavier doping and lower temperature too. Those values hang on the gap, and on giving electrons and holes the same relaxation time.", "The undoped values hang on the gap, and the coefficient above all on the assumption that electrons and holes have the same relaxation time. At 900 K they hold only for a perfect crystal, since a real one's defects can outnumber so few carriers. At 300 and 600 K the gap is too wide for the sums to give them.", "The highest power factor is sought among the dopings of 10¹⁷ to 10²¹ per cm³ that give the coefficient the carriers' own sign, and leave the Fermi level within 0.5 eV of the gap. At 600 and 900 K it is still rising at one of those limits.", "The remaining notes are on the crystal's structure and ground state.", "The crystal lies 62 meV per atom above another structure of this formula, one from our own calculations in space group I4/mmm too but with its atoms arranged differently.", "At its size, the gap in r²SCAN is typically 20 to 40% too narrow, by our tests, and can be under half the real one."]}, "run_times": {"this_property": ["r²SCAN+SOC single point with band energies, 3 runs (5 atoms, 400 k-points): from 11 s (bands at 8 k-points) to 16 s (bands at 72 k-points) on 4 vCPUs (AMD EPYC), summing to 40 s.", "r²SCAN+SOC single point with band energies, 2 runs (5 atoms, 400 k-points): 10 s (bands at 193 k-points) and 13 s (bands at 250 k-points) on 16 vCPUs (AMD EPYC).", "Gaussian-process model of a hybrid's correction to the bands, 3 runs: 1 to 2 s each on 4 vCPUs (Intel Xeon), summing to 4 s.", "HSE06+SOC single point with band energies, 2 runs (5 atoms, 147 k-points, light settings): 25 s (bands at 20 k-points) and 40 s (bands at 28 k-points) on 16 vCPUs (AMD EPYC).", "BoltzTraP2, band interpolation and Boltzmann transport (5 atoms, 5 bands, 478 irreducible k-points): 9 s on 4 vCPUs (Intel Xeon).", "BoltzTraP2, band interpolation and search for valleys (5 atoms, 5 bands, 478 irreducible k-points): 6 s on 4 vCPUs (Intel Xeon).", "Together these used 27 vCPU-minutes."]}}